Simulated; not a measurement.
{"formula": "RbAuTe", "space_group": "P6_3/mmc", "property": "plasma frequency and Fermi velocity", "method": {"name": "r²SCAN+rVV10", "program": "The DFT code and BoltzTraP2 26.3.1", "known_error": "In our tests on 28 metals, its plasma frequencies missed the measured ones by 13% in the median and were mostly too high, most of all in the magnets Fe and FeSn, at 1.7 and 2.6 times the measured."}, "notes": ["The remaining notes are on the crystal's structure and ground state.", "The measured crystal that matches it was made under high pressure, and may be only metastable at normal pressure."], "caution": "Some of these results are doubtful; see the notes after them.", "structure": {"cell": {"a": 4.713, "c": 10.223}, "sites": [["Rb", "2a", 0, 0, 0], ["Au", "2c", "1/3", "2/3", 0.25], ["Te", "2d", "1/3", "2/3", 0.75]], "relaxed_in": "r²SCAN+rVV10", "starting_structure": "a measured one from the Crystallography Open Database"}, "values": {"plasma_frequency_eV": null, "rms_fermi_velocity_1e5_m_per_s": null, "resistivity_times_mean_free_path_1e-16_ohm_m2": null}, "ground_state": {"method": "r²SCAN+rVV10", "program": "dft", "energy_above_hull_meV_per_atom": 0, "magnetic_order": "none"}, "notes_on_the_results": {"notes": ["The sums over the Fermi surface are at 300 K, without spin–orbit coupling. The plasma frequency is Drude's, unscreened. All electrons are taken to have one mean free path λ, which isn't calculated. Correlations that make electrons heavier are left out. The figures below failed a check, so they are only a guide, and aren't given as values.", "The plasma frequency is 0.77 eV in the ab plane and 0.08 along c, with a root mean square of 0.63. The root-mean-square velocity is 4.74 × 10⁵ m/s. On their own k-mesh, these sums have 0.022 states per eV and atom at the Fermi level.", "The resistivity times λ is 492 × 10⁻¹⁶ Ω m² in the ab plane and 14000 along c, with a harmonic mean of 725. A product of over 999 isn't given as a value, since it is only rough, and the k-mesh's noise can make it far too low.", "With under 0.02 states per eV and atom at the Fermi level the sums are unsure, since the k-meshes may miss or misjudge such small pockets of carriers.", "These figures aren't quite converged: between the two densest k-meshes that were used, the lowest, the middle and the highest plasma frequency differ by 0.00, 0.04 and 0.04 eV, and their root mean square by 5%.", "A plasma frequency under 0.2 eV may be mostly the k-mesh's noise.", "A check of the slopes at some points suggests that the interpolation makes the plasma frequency about 4% too low.", "The remaining notes are on the crystal's structure and ground state.", "The ground state's bands, in r²SCAN+rVV10, touch or overlap only slightly, and that functional can close a real gap."]}, "run_times": {"this_property": ["r²SCAN+rVV10 single point with band energies, 2 runs (6 atoms, 324 k-points): 14 s (bands at 42 k-points) and 20 s (bands at 96 k-points) on 4 vCPUs (AMD EPYC).", "r²SCAN+rVV10 single point with band energies, 17 runs (6 atoms, 324 k-points): from 9 s (bands at 320 k-points) to 51 s (bands at 1,818 k-points) on 16 vCPUs (AMD EPYC), summing to 7.1 min.", "BoltzTraP2, band interpolation and Boltzmann transport, 5 runs (6 atoms, 6 bands): from 3 s (42 irreducible k-points) to 16 s (1,470 irreducible k-points) on 4 vCPUs (Intel Xeon), summing to 33 s.", "BoltzTraP2, band interpolation and Boltzmann transport, 2 runs (6 atoms, 6 bands): 1.8 min (4,060 irreducible k-points) and 22 min (10,906 irreducible k-points) on 32 vCPUs.", "Together these used 14 vCPU-hours."]}}